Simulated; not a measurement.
{"formula": "FrRb2Br3", "space_group": "P-3m1", "property": "spin–orbit splittings at the band edges", "method": {"name": "r²SCAN with spin–orbit coupling", "program": "dft", "known_error": "In our tests on 11 semiconductors with no atom heavier than tellurium, r²SCAN's split-off energies were typically 5% under the measured ones (in Carrier and Wei, arXiv:cond-mat/0403409), while its gaps are usually too narrow, and its spin splittings have had only one test against measurement (Sakano et al., arXiv:1205.3005)."}, "notes": ["The bands, and so the gap, were made self-consistent with spin–orbit coupling, with no atom moved.", "The crystal has an inversion, which with time reversal keeps every level twofold, so no band's spins are split.", "The remaining notes are on the crystal's structure and ground state.", "Rough estimates, from structures that learned potentials relaxed, put some other structures of this formula higher, and DFT didn't calculate them.", "Nearly all the compounds of Fr from which the hull is built are copies of like elements' compounds, so a missing competing phase is likelier than usual.", "The gap of a halide in r²SCAN+rVV10 is typically 25 to 35% too narrow, by our tests.", "With spin–orbit coupling a gap in r²SCAN+rVV10 is usually too narrow, so it needn't be nearer the real one than the gap without."], "caution": "Some of these results are doubtful; see the notes after them.", "values": {"r²SCAN_gap_without_the_coupling_eV": 4.72, "r²SCAN_gap_with_the_coupling_eV": 4.55, "valence_top_at": "Γ", "conduction_bottom_at": "Γ", "valence_spin_splitting_meV": 0, "valence_spin_splitting_coefficient_α_eV_Å": 0, "conduction_spin_splitting_meV": 0, "conduction_spin_splitting_coefficient_α_eV_Å": 0}, "structure": {"cell": {"a": 4.935, "c": 12.275}, "sites": [["Fr", "1a", 0, 0, 0], ["Rb", "2d", "1/3", "2/3", 0.3431], ["Br", "1b", 0, 0, 0.5], ["Br", "2d", "1/3", "2/3", 0.8135]], "relaxed_in": "r²SCAN+rVV10", "starting_structure": "a guess, made by putting other elements into another crystal's structure, with its cell estimated from like compounds, by learned potentials and a fit to DFT's volumes"}, "ground_state": {"method": "r²SCAN+rVV10", "program": "dft", "energy_above_hull_meV_per_atom": 24, "magnetic_order": "none"}, "notes_on_the_results": {"notes": ["Without the coupling, the valence edge at Γ has three levels within 24 meV. With it, the second pair of levels there lies 27 meV lower than the first, and the third 310 meV lower. The closest fit to one threefold level has a split-off energy of 296 meV. That doesn't count as a value, since without the coupling another level lies only 257 meV beyond them, and may be among those pairs.", "Without the coupling, the conduction edge isn't a threefold level that lies clear of the other bands, so it gets no split-off energy."]}, "run_times": {"this_property": ["r²SCAN single point, 2 runs (6 atoms): 5 s (50 k-points) and 7 s (144 k-points) on 4 vCPUs (Intel Xeon).", "r²SCAN single point with band energies, 2 runs (6 atoms, 50 k-points): 4 s (bands at 3 k-points) and 11 s (bands at 51 k-points) on 4 vCPUs (Intel Xeon).", "r²SCAN+SOC single point with band energies (6 atoms, 50 k-points, with a search for the band edges over many further k-points): 41 s on 16 vCPUs (Intel Xeon).", "Together these used 13 vCPU-minutes."]}}